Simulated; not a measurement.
{"formula": "Ca7Mg2N6", "space_group": "C2/m", "property": "electronic permittivity and Born charges", "method": {"name": "HSE06 perturbation theory, with the ions held, on the structure from r²SCAN", "program": "dft", "known_error": "In our tests of HSE06 on 19 crystals without moments, the electronic permittivity was typically 2% from the measured one, and at worst 35% too low."}, "notes": ["The indices and the reflectance, at normal incidence, hold well below the gap and above the vibrations, and the polarisability is by Clausius and Mossotti's relation. A single permittivity is a mean over directions, and the single index and the reflectance follow from the mean electronic permittivity. The principal indices are listed lowest first, and the birefringence is their spread.", "Tensors have x along a and y in the plane of a and b, and a Born tensor is that of the atom at its site's listed position, with a row for each direction of the field. An element's sites are numbered in the structure's order.", "The structure's stability wasn't tested in HSE06.", "The remaining notes are on the crystal's structure and ground state.", "The gap in r²SCAN is typically 20 to 30% too narrow, by our tests."], "structure": {"cell": {"a": 6.076, "b": 12.546, "c": 6.393, "beta": 94.23}, "sites": [["Ca", "2a", 0, 0, 0], ["Ca", "4h", 0, 0.123, 0.5], ["Ca", "8j", 0.1515, 0.328, 0.8261], ["Mg", "4i", 0.3786, 0, 0.6721], ["N", "4i", 0.2568, 0, 0.3416], ["N", "8j", 0.2412, 0.3554, 0.1966]], "relaxed_in": "r²SCAN", "starting_structure": "a calculated one from the Alexandria database"}, "values": {"electronic_permittivity": 5.29, "refractive_index": 2.3, "principal_refractive_indices": [2.241, 2.274, 2.385], "birefringence": 0.144, "reflectance_below_the_gap": 0.155, "electronic_polarisability_Å3_per_formula_unit": 34.2, "electronic_permittivity_tensor": [[5.43, 0, -0.26], [0, 5.02, 0], [-0.26, 0, 5.43]], "born_charges_e": [{"site": "Ca1", "mean": 2.3, "tensor": [[2.18, 0, -0.2], [0, 2.17, 0], [-0.27, 0, 2.54]]}, {"site": "Ca2", "mean": 2.08, "tensor": [[2.15, 0, 0.15], [0, 1.98, 0], [-0.03, 0, 2.11]]}, {"site": "Ca3", "mean": 1.97, "tensor": [[2.02, -0.08, 0.03], [-0.07, 1.88, -0.31], [0.12, -0.14, 2.01]]}, {"site": "Mg", "mean": 1.66, "tensor": [[1.78, 0, 0.07], [0, 1.68, 0], [0.09, 0, 1.51]]}, {"site": "N1", "mean": -2.87, "tensor": [[-3.03, 0, 0.09], [0, -2.71, 0], [0.1, 0, -2.89]]}, {"site": "N2", "mean": -2.97, "tensor": [[-3.02, -0.07, -0.13], [-0.04, -2.89, -0.1], [-0.13, -0.21, -3.01]]}]}, "ground_state": {"method": "r²SCAN", "program": "dft", "energy_above_hull_meV_per_atom": 81, "magnetic_order": "none"}, "run_times": {"this_property": ["HSE06 single point (15 atoms, 3×3×3 k-mesh): 22 s on 16 vCPUs (Intel Xeon).", "HSE06 DFPT permittivity and Born charges with their ground state (15 atoms, 3×3×3 k-mesh, 4×4×4 k-mesh for the field's response in a reduced basis, 288-point k-mesh for the sum of the electric susceptibility, 2×2×2 k-mesh for the exact exchange in that response): 23 min on 32 vCPUs (Intel Xeon).", "Together these used 12 vCPU-hours."]}}